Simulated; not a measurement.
{"formula": "SrGa2O4", "space_group": "P2_1/c", "property": "large polarons", "method": {"name": "r²SCAN, by Fröhlich's model and Feynman's solution of it, from the band masses, the Born charges and the vibrations at Γ", "program": "dft", "known_error": "In our tests on six simple semiconductors and halides, the electrons' coupling lay within 20% of the value that follows from measurements in five (listed by Devreese, arXiv:cond-mat/0004497) and was half of it in CuCl (whose measured phonon we took from memory), and holes, edges of d or f bands and compounds of Pb, Bi or Po weren't tested."}, "notes": ["Masses are in electron masses, at the polar phonons' energy from each band edge, and α is the Fröhlich coupling. The model leaves out short-range forces, which can trap a carrier whatever its α.", "The remaining notes are on the crystal's structure and ground state.", "The gap in r²SCAN is typically 20 to 30% too narrow, by our tests."], "structure": {"cell": {"a": 8.387, "b": 8.99, "c": 10.687, "beta": 93.98}, "sites": [["Sr", "4e", 0.0041, 0.2119, 0.3692], ["Sr", "4e", 0.4639, 0.7374, 0.151], ["Ga", "4e", 0.1777, 0.0559, 0.1402], ["Ga", "4e", 0.2201, 0.5645, 0.3697], ["Ga", "4e", 0.2945, 0.1078, 0.6206], ["Ga", "4e", 0.3043, 0.5948, 0.8901], ["O", "4e", 0.0212, 0.0114, 0.8203], ["O", "4e", 0.1524, 0.2439, 0.076], ["O", "4e", 0.2173, 0.5647, 0.0419], ["O", "4e", 0.2261, 0.7495, 0.2926], ["O", "4e", 0.2594, 0.5859, 0.5395], ["O", "4e", 0.2829, 0.0792, 0.2983], ["O", "4e", 0.3516, 0.0585, 0.7859], ["O", "4e", 0.4903, 0.161, 0.5669]], "relaxed_in": "r²SCAN", "starting_structure": "a calculated one from the Materials Project"}, "values": {"electron_frohlich_coupling": 2.28, "electron_polaron_binding_meV": 117, "electron_polaron_mass_m_e": 0.6, "hole_frohlich_coupling": 11.8, "hole_polaron_binding_meV": null, "hole_polaron_mass_m_e": null, "mean_longitudinal_polar_phonon_meV": 50}, "ground_state": {"method": "r²SCAN", "program": "dft", "energy_above_hull_meV_per_atom": 0, "magnetic_order": "none"}, "notes_on_the_results": {"notes": ["ε∞ is 3.17 and ε₀ is 9.88, and 1/ε∞ − 1/ε₀, as a mean over directions, is 0.213. The longitudinal polar modes that screen most lie between 18 and 95 meV. One mean stands for them only roughly.", "Electrons, at Γ: the conductivity mass is 0.38, and α uses ⟨√m⟩² = 0.38. Summed over the polar modes, α is 2.28, and with a mean phonon of 50 meV the length √(ħ/2mω) is 14.3 Å. The polaron is bound by 117 meV, and its mass is 0.60.", "Holes, at Γ: the conductivity mass is 15, and α uses ⟨√m⟩² = 9.9, over 2 bands. Summed over the polar modes, α is 11.75, and with a mean phonon of 50 meV the length √(ħ/2mω) is 2.8 Å. The polaron is bound by 870 meV, and its mass is 3900. The bands' mixing, which is left out, would make the polaron heavier. By direction and band, the masses run from about 2.1 to 16 or more, so one mass stands for them only roughly. The polaron's binding and mass count as no value, since so strongly coupled a carrier may well trap itself and hop, which a large polaron's model doesn't describe. Many carriers would lie further from the edge than the band was followed, so the conductivity mass and the polaron's mass are rough.", "Each band within 0.12 eV of an edge is calculated out to 0.4 Å⁻¹ from it, and interpolated smoothly between the calculated directions. The conductivity mass is from the carriers' mean squared speed in those bands, by Boltzmann's weights. Their kT is set to two fifths of the phonons' energy, so that a parabolic band's current would be carried at that energy.", "For the coupling and the range of masses, a band is taken as a parabola in each direction, which understates α and the polaron's mass where it flattens further out. Where it doesn't reach the phonons' energy, the parabola is fitted where it comes nearest to that, and is rough. In the coupling, a split-off band counts by its Boltzmann factor at 300 K, or is left out if it's over 0.04 eV away and flat in some direction. A polaron's mass is the conductivity mass times the factor that Feynman's whole solution gives for the ellipsoid that best fits its band."]}, "run_times": {"this_property": ["r²SCAN DFPT Γ-point phonons, permittivity and Born charges with their ground state (56 atoms, 12 k-points, further k-points of its own for the field's response): 7.0 min on 16 vCPUs (AMD EPYC).", "r²SCAN single point with band energies (56 atoms, 12 k-points, bands at 105 k-points): 96 s on 16 vCPUs (AMD EPYC).", "Together these used 2.3 vCPU-hours."]}}